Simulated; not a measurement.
{"formula": "PdCu3", "space_group": "Pm-3m", "property": "relaxed structure and ground state", "method": {"name": "r²SCAN+D4", "program": "dft", "in_general": "The crystal is relaxed with density functional theory in a plane-wave PAW code, using r²SCAN+D4, with spin. That is r²SCAN, a meta-GGA functional, with the D4 correction for dispersion forces. DFT starts from a learned potential's guess (PET-MAD or PET-OMat) where that lies near the starting structure, and from the starting structure too where the guess goes far. A few collinear magnetic orders are tried wherever a moment survives, and the relaxation keeps the starting symmetry unless such an order lowers it. All this is at 0 K, for perfectly ordered crystals, without zero-point energy, spin–orbit coupling or a Hubbard U. D4 adds an attraction between pairs of atoms, whose strength goes by their elements, their numbers of neighbours and their estimated charges, and a term for triples. For many elements the pairs' strength can change abruptly with the number of neighbours, which put steps of up to 40 meV per atom in the energies of their measured crystals as we scaled the cells. Such steps turned up with Be, Na, Mg, K, Ca, Cr, Mn, Fe, Co, Ni, Rb, Sr, Tc, Ru, Pd, In, Sn, Cs, Ba, Eu, Re, Os, Tl and Pb, though seldom with some of them. Smaller ones, of up to about 7 meV per atom, also turned up with some of the other elements, most often Mo and W."}, "notes": ["The dispersion term of r²SCAN+D4 can change abruptly with an atom's number of neighbours. As we scaled measured crystals' cells, this put steps of up to 23 meV per atom in the energies of some with Pd. We didn't check this crystal or its elements' references for such a step. One could make its cell and energy wrong."], "values": {"volume_Å3_per_atom": 12.24, "density_g_per_cm3": 10.07, "formation_energy_eV_per_atom": -0.094, "band_gap_eV": 0.0, "magnetic_order": "none"}, "structure": {"cell": {"a": 3.658}, "sites": [["Pd", "1a", 0, 0, 0], ["Cu", "3c", 0, 0.5, 0.5]], "relaxed_in": "r²SCAN+D4", "starting_structure": "a measured one from the Crystallography Open Database", "before_relaxation": {"space_group": "Pm-3m", "cell": {"a": 3.69}, "sites": [["Pd", "1a", 0, 0, 0], ["Cu", "3c", 0, 0.5, 0.5]]}}, "measured": ["Measured at an unlisted temperature: a = 3.690 Å (Wyckoff, The Structure of Crystals, second edition, 1931; COD 5910109). Cells that old were often given in kX units, and so may be 0.2% too short. The relaxed volume is 2.6% smaller."], "notes_on_the_results": {"notes": ["Relaxed PdCu₃: space group Pm-3m, 4 atoms in the primitive cell, 12.24 Å³ per atom, 10.07 g/cm³", "Neighbours: Pd has 12 Cu at 2.59 Å [cuboctahedron]. Cu has 4 Pd at 2.59 Å and 8 Cu at 2.59 Å [cuboctahedron]. The shortest Pd–Pd distance is 3.66 Å.", "Formation energy: −0.094 eV per atom, from fcc Pd (space group Fm-3m, ferromagnetic in r²SCAN+D4, unlike the real metal; the moments lower it by about 10 meV per atom) and fcc Cu (space group Fm-3m).", "Magnetism: no moments. No lower state came from starting with parallel spins.", "Band gap (r²SCAN+D4): none, so it is a metal. The density of states at the Fermi level, averaged over about 0.1 eV, is 0.37 per eV per atom."]}, "run_times": {"this_calculation": ["r²SCAN+D4 single point, 4 runs (4 atoms): from 3 s (686 k-points, light settings) to 4 s (686 k-points, spin-polarised, light settings) on 4 vCPUs (AMD EPYC), summing to 14 s.", "r²SCAN+D4 relaxation, 2 runs (4 atoms): 4 s (686 k-points, 5 steps) and 7 s (4,394 k-points, 2 steps) on 4 vCPUs (AMD EPYC).", "r²SCAN+D4 single point with band energies (4 atoms, 864 k-points, bands at 176 k-points): 5 s on 4 vCPUs (AMD EPYC).", "Together these used 2.0 vCPU-minutes."]}}